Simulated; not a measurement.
{"formula": "KTl2Sb", "space_group": "Cmcm", "property": "optical response and colour of a metal", "method": {"name": "r²SCAN+rVV10", "program": "dft", "known_error": "In our tests on 21 metals, its reflectance near 633 nm missed the measured one by 4 percentage points in the median, but by 19 to 28 in copper, TiN and AuAl₂, and in an earlier test by 38 in VN."}, "notes": ["The spectrum is that of independent particles, without local fields or spin–orbit coupling. The free electrons' damping isn't calculated, but taken as 0.1 eV. The transitions between bands are smeared by 0.1 eV, and their lifetimes, which would smooth peaks and dips, are left out.", "A reflectance is a flat surface's at normal incidence, and the colour is that of its mirror reflection in daylight. They and ε are means over polarisations. The film is free-standing and has that mean ε, and the sunlight is AM1.5G. The sphere is far smaller than the wavelength, and a value for a range is a mean over photon energy.", "The lowest plasmon is taken as the first energy at which ε₁ rises through zero with an ε₂ under 2, or under 5 if that zero is sharp. The strongest peak of energy loss can lie far higher. Over 8 eV ε₁ often grazes zero, so the plasmon can be many eV wide, and another zero could have counted. Its energy hasn't been tested against measurement."], "caution": "The crystal's structure or ground state is in some doubt; see the notes after the results.", "structure": {"cell": {"a": 4.795, "b": 12.356, "c": 9.104}, "sites": [["K", "4c", 0, 0.0706, 0.25], ["Tl", "8f", 0, 0.3657, 0.0467], ["Sb", "4c", 0, 0.7848, 0.25]], "relaxed_in": "r²SCAN+rVV10", "starting_structure": "a calculated one from the Open Quantum Materials Database"}, "values": {"unscreened_plasma_energy_of_free_electrons_eV": 1.93, "least_unscreened_plasma_energy_over_polarisations_eV": 1.87, "polarisation_of_plasmon_and_onset": "none, as they are those of the mean ε", "lowest_plasmon_eV": 10.45, "interband_onset_eV": null, "reflectance_percent": {"450 nm": 56, "550 nm": 49, "633 nm": 45, "650 nm": 44}, "permittivity_at_633_nm": {"ε1": 16, "ε2": 17}, "interband_ε2": {"0.5 eV": 17, "0.75 eV": 18, "1 eV": 16, "1.25 eV": 14, "1.5 eV": 13, "2 eV": 19, "3 eV": 19, "5 eV": 3.2}, "colour_CIELAB": {"L*": 76, "a*": -1, "b*": -6, "C*": 6}, "sunlight_absorbed_by_an_opaque_piece_percent": 53, "daylight_through_a_10_nm_film_percent": 20, "width_of_hyperbolic_range_eV": 0.0, "absorption_of_a_small_sphere_in_water_um2_per_um3": {"400 to 700 nm": 9.4, "700 to 1350 nm": 4.6}, "mean_interband_ε2_from_800_to_2500_nm": 15}, "ground_state": {"method": "r²SCAN+rVV10", "program": "dft", "energy_above_hull_meV_per_atom": 20, "magnetic_order": "none"}, "notes_on_the_results": {"notes": ["The free electrons' plasma energy is 1.93 eV (1.9 along a, 1.9 along b and 2.0 along c). The mean ε₁ first rises through zero at 0.39 eV, but with an ε₂ of 25 that is too damped to count as a plasmon. The lowest zero that is sharp, or has little loss, is the plasmon at 10.45 eV.", "Up to 8 eV, the mean ε₂ of the transitions between bands has a local peak of 25 at 2.6 eV. It is already over 1 at 0.3 eV, the lowest energy that is looked at, so no onset is given. A clear window, in which it stays under 1 just above the plasmon, is looked for only where the plasmon lies under 5 eV.", "At 633 nm, by axis, ε is 15 + 14i along a, 12 + 9.8i along b and 19 + 28i along c. Depending on the polarisation, it reflects 44% along a, 38% along b and 54% along c, a contrast of 16 points.", "The absorption of a small sphere of it in water has no strong, clear peak between 0.5 and 5 eV, but rises to 169 μm² per μm³ by 5 eV. The sphere's plasmon needs ε₁ near −3.5 and a small ε₂.", "From 2.44 eV to 3.15 eV, ε₁ is negative for one polarisation and positive for another, and that is the widest of several such stretches. But to count as hyperbolic it has to be larger in size than ε₂ in both, and no such range is 0.05 eV wide. Within that stretch it comes nearest at 2.96 eV, where ε is −4.8 + 21i along a, 5.9 + 15i along b and −10 + 22i along c.", "The remaining notes are on the crystal's structure and ground state.", "Learned potentials relaxed some other structures of this formula and put them higher, and DFT didn't calculate them, so one may still be lower."]}, "run_times": {"this_property": ["r²SCAN+rVV10 single point with independent-particle optics (8 atoms, 240 k-points, 120-point k-mesh for the optics, 123 bands, k·p interpolation between the k-points): 2.6 min on 4 vCPUs (Intel Xeon)."]}}